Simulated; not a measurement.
{"formula": "Zr3MnRu2", "space_group": "P4/mmm", "property": "plasma frequency and Fermi velocity", "method": {"name": "r²SCAN", "program": "The DFT code and BoltzTraP2 26.3.1", "known_error": "In our tests on 28 metals, its plasma frequencies missed the measured ones by 13% in the median and were mostly too high, most of all in the magnets Fe and FeSn, at 1.7 and 2.6 times the measured."}, "notes": ["BoltzTraP2 interpolated the bands from 1705 irreducible k-points. The sums over the Fermi surface are at 300 K, without spin–orbit coupling. The plasma frequency is Drude's, unscreened. All electrons are taken to have one mean free path λ, which isn't calculated. Correlations that make electrons heavier are left out.", "These are the figures of the magnetic order that is given, and can change much with that order.", "The remaining notes are on the crystal's structure and ground state.", "r²SCAN can give a metal moments that are too large, or that the real one lacks, and can choose the wrong order."], "caution": "The crystal's structure or ground state is in some doubt; see the notes after the results.", "structure": {"cell": {"a": 3.261, "c": 9.892}, "sites": [["Zr", "1a", 0, 0, 0], ["Zr", "2g", 0, 0, 0.3284], ["Mn", "1d", 0.5, 0.5, 0.5], ["Ru", "2h", 0.5, 0.5, 0.1633]], "relaxed_in": "r²SCAN", "starting_structure": "a calculated one from the Alexandria database"}, "values": {"plasma_frequency_eV": 3.17, "rms_fermi_velocity_1e5_m_per_s": 3.66, "resistivity_times_mean_free_path_1e-16_ohm_m2": 19.6, "lowest_plasma_frequency_eV": 1.84, "highest_plasma_frequency_eV": 3.66, "resistivity_times_mean_free_path_along_best_axis_1e-16_ohm_m2": 14.5, "resistivity_times_mean_free_path_along_worst_axis_1e-16_ohm_m2": 64.0}, "ground_state": {"method": "r²SCAN", "program": "dft", "energy_above_hull_meV_per_atom": 51, "magnetic_order": "antiferromagnetic"}, "notes_on_the_results": {"notes": ["The plasma frequency is 3.66 eV in the ab plane and 1.84 along c, with a root mean square of 3.17. On their own k-mesh, these sums have 0.50 states per eV and atom at the Fermi level.", "The resistivity times λ is 14.5 × 10⁻¹⁶ Ω m² in the ab plane and 64.0 along c, with a harmonic mean of 19.6.", "The remaining notes are on the crystal's structure and ground state.", "Against the structure on which the magnetic orders were first compared, the lowest one's relaxation strains the crystal by up to 2.2%."]}, "run_times": {"this_property": ["r²SCAN single point with band energies, 13 runs (12 atoms, 484 k-points, spin-polarised): from 21 s (bands at 56 k-points) to 62 s (bands at 320 k-points) on 16 vCPUs (AMD EPYC), summing to 8.5 min.", "BoltzTraP2, band interpolation and Boltzmann transport, 5 runs (12 atoms): from 4 s (18 bands, 56 irreducible k-points) to 26 s (18 bands, 1,705 irreducible k-points) on 4 vCPUs (AMD EPYC), summing to 47 s.", "Together these used 2.3 vCPU-hours."]}}